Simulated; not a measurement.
{"formula": "CaMoO4", "space_group": "I4_1/a", "property": "an insulator's quasiparticle gap, with spin–orbit coupling", "method": {"name": "G₀W₀ with spin–orbit coupling, starting from the crystal as relaxed in r²SCAN", "program": "dft", "run_in": "G₀W₀ with spin–orbit coupling", "as_run": ["G₀W₀ from r²SCAN, by the DFT code, on the structure that r²SCAN relaxed in the DFT code, with the screening's full dependence on frequency and without phonons. Each band edge is then moved as spin–orbit coupling moves it in r²SCAN."], "by_quantity": ["band gap, least direct gap: G₀W₀ from r²SCAN, plus r²SCAN's shift by spin–orbit coupling"], "in_general": "One step of many-body perturbation theory corrects the band edges, usually r²SCAN's. With elements beyond Ni, each then moves as spin–orbit coupling moves it in r²SCAN. Excitons and phonons are left out. On 23 heavy-atom crystals it missed measured gaps by 0.2 eV on average and 0.9 at worst, mostly too wide. Beyond those, CsF's was 0.8 too narrow. Copper's filled d levels make gaps about 1 eV too narrow, probably partly because our basis is incomplete. The DFT code calculates the quasiparticle levels, and r²SCAN's with and without the coupling. Our own scripts extrapolate the first in plane waves and k-points, interpolate them onto the crystal's denser bands, and add the coupling's effect.", "caveats": ["No parameter was fitted to measurement, but r²SCAN is G₀W₀'s usual start here because it came nearest to measured gaps in tests, which may have included this crystal."]}, "notes": ["G₀W₀ from r²SCAN, by the DFT code, on the structure that r²SCAN relaxed in the DFT code, with the screening's full dependence on frequency and without phonons. Each band edge is then moved as spin–orbit coupling moves it in r²SCAN."], "values": {"band_gap_by_G₀W₀_plus_r²SCAN's_shift_by_spin–orbit_coupling_in_eV": 5.7, "least_direct_gap_by_G₀W₀_plus_r²SCAN's_shift_by_spin–orbit_coupling_in_eV": 5.7, "excess_of_the_least_direct_gap_over_the_band_gap_by_G₀W₀_plus_r²SCAN's_shift_by_spin–orbit_coupling_in_eV": 0}, "structure": {"origin_choice": 2, "cell": {"a": 5.226, "c": 11.383}, "sites": [["Ca", "4a", 0, 0.25, 0.125], ["Mo", "4b", 0, 0.25, 0.625], ["O", "16f", 0.1506, 0.0075, 0.7097]], "relaxed_in": "r²SCAN", "starting_structure": "a measured one from the Crystallography Open Database"}, "notes_on_the_results": {"notes": ["Band gap in G₀W₀, with spin–orbit coupling: 5.70 eV, direct, at Γ. Other k-points, in another valley or along a flat band, lie so near an edge in energy that whether the gap is direct is too close to tell. Without the coupling the band gap is 5.71 eV. The steps and the error that follow are of that gap.", "In r²SCAN, G₀W₀'s two edge states lie 3.80 eV apart. With bare exact exchange in place of r²SCAN's exchange and correlation they would lie 14.2 eV apart, so screening takes back 8.5 eV. The quasiparticles' weights Z are 0.76 at the top and 0.79 at the bottom.", "Convergence: 32 k-points, with the screening and the empty bands cut off at 100 eV, give an unconverged 5.59 eV. Extrapolating the mesh, from 16 and 32 points, changes that by −0.01 eV. Extrapolating the basis, by runs with harder PAW files and cutoffs of up to 260 eV on a coarser mesh, and by a remainder that is fitted to higher cutoffs in small cells, changes it by +0.13 eV. The numerical error is about ±0.06 eV, mostly from the basis."], "on_the_method": {"caveats": ["The numerical error is about ±0.06 eV, mostly from the basis."], "uncertainty_of_the_calculation": {"band gap": "0.06 eV"}}}, "run_times": {"this_calculation": ["G₀W₀@r²SCAN quasiparticle energies with their ground state, 5 runs (12 atoms): from 36 s (2×2×2 k-mesh, 401 bands, 100 eV screening cutoff) to 3.5 min (2×2×2 k-mesh, 796 bands, 165 eV screening cutoff) on 4 vCPUs (Intel Xeon), summing to 10 min.", "G₀W₀@r²SCAN quasiparticle energies with their ground state (12 atoms, 2×2×2 k-mesh, 1,528 bands, 260 eV screening cutoff): 4.6 min on 16 vCPUs (Intel Xeon).", "r²SCAN single point with band energies (12 atoms, 75 k-points, bands at 4 k-points): 4 s on 4 vCPUs (Intel Xeon).", "r²SCAN+SOC single point with band energies (12 atoms, 75 k-points, with a search for the band edges over many further k-points): 70 s on 16 vCPUs (Intel Xeon).", "Together these used 2.2 vCPU-hours."]}}